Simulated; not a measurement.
{"material": "amorphous Hf₀.₆Zr₀.₄O₂ on SiGe₃", "family": "amorphous insulators on silicon, germanium and other cubic channels", "design": {"channel": "SiGe3", "host": "Hf", "guest": "Zr", "share": 0.4, "nitrogen": 0}, "what": "one periodic stack of amorphous Hf₀.₆Zr₀.₄O₂ and SiGe₃(001), with two interfaces", "formula": "Hf24Zr16Ge64O96Si24", "method": "A stack is periodic, with two abrupt interfaces on SiGe₃(001), and has no native oxide, interlayer, hydrogen or fixed charge. The insulator has just enough extra anions to take the electrons of the faces' cut bonds. The channel is an unstrained, ordered cell of eight atoms, and not a random alloy. The insulator was melted and quenched between the faces by the learned potential PET-MAD, with every mass set to 25 u, under restraints that keep the channel whole, its back bonds free of anions, the anions apart and the film unpolarised. Then r²SCAN relaxed it for up to about eight steps at one k-point, with the channel's inner planes held, and lined up the two sides by the potentials at their atoms. The insulator's edges are medians over 6 cells of the glass alone, which PET-MAD quenched and r²SCAN relaxed. They are from PBE0 with 1/ε∞ of exact exchange, in one snapshot of PET-MAD's zero-point and 300 K vibrations. The channel's edges are HSE06's at r²SCAN's lattice, with the valence edge raised as spin–orbit coupling raises r²SCAN's. The code is our DFT code, but for the channel's lattice and spin–orbit shift and the glass's ε∞, which are VASP's.", "check_against_measurements": {"summary": "This method failed its check, against internal photoemission from one group on 12 channels and photoemission from seven groups on silicon. Between channels, a change in the insulator's conduction edge over the channel's valence edge was 0.68 eV off (root mean square), where 0.5 was allowed and predicting no change gives 0.70. A change of insulator was 0.69 eV off for electrons, against 0.64, and 0.87 for holes, against 0.92. Without silica, both were about twice as far off as predicting no change. Against internal photoemission, the conduction edges of insulators other than silica lay 0.5 eV too low on silicon, on average, and 0.5 eV too high on germanium. Barriers for holes were 0.7 eV too high on average, and Al₂O₃'s and HfO₂'s on silicon 0.9 to 2.3 eV too high. Nine of the alloy channels weren't compared, SiGe among them. The channel's gap, which the barrier for electrons subtracts, is unchecked, as are the density, the permittivity and the bonds.", "properties": {}}, "caveats": ["The potential feels no long-range field, and it sets where the ions near the interface end up, and so the interface's dipole. Melting eight pairs again in r²SCAN moved their mean barriers by up to 0.7 eV, and the standard errors leave that out.", "A stack has a gap if r²SCAN gives it over 0.3 eV at its one k-point. The others are averaged in, and the mean is unsound if they are the majority.", "By our own rule, a cell is partly crystallised if its cations' strongest Bragg peak is over half a perfect crystal's. Glassy ones have 0.15 to 0.4 of it, and some lie between.", "The hybrid's gaps of these glasses can miss those of real films by about 2 eV either way. Silica's is 9.9 eV against a measured 8.9 (Afanas'ev and Stesmans, 2000)."], "this_stack": {"electron_barrier_ev": 1.83, "hole_barrier_ev": 3.15, "r2scan_gap_at_one_k_point_ev": 0.554}, "mean_of_all_stacks": {"electron_barrier_ev": 2.026, "hole_barrier_ev": 2.954, "percent_with_a_gap": 100.0}, "partly_crystallised": false, "strongest_bragg_peak_of_the_cations": 0.267, "mean_atom_of_the_channel_faces": {"bonds_to_insulator_anions": 2.062, "bonds_to_insulator_cations": 0.0, "bonds_along_the_face": 0.0, "share_with_under_four_bonds": 0.062}, "largest_force_left_ev_angstrom": 0.112, "quench_ps": 13.8, "structure_from_learned_potential": {"lattice_angstrom": [[11.229, 0.0, 0.0], [0.0, 11.229, 0.0], [0.0, 0.0, 31.049]], "sites_fractional": [["Ge", 0.0207, 0.0047, 0.4497], ["Ge", 0.2116, 0.2385, 0.4448], ["Ge", 0.0213, 0.5085, 0.4563], ["Ge", 0.2434, 0.7377, 0.446], ["Ge", 0.5367, 0.0218, 0.4448], ["Ge", 0.7489, 0.2345, 0.4555], ["Ge", 0.5095, 0.5201, 0.4758], ["Ge", 0.7257, 0.7468, 0.4662], ["Ge", 0.3739, 0.1302, 0.4078], ["Ge", 0.3886, 0.6118, 0.409], ["Ge", 0.872, 0.1147, 0.4066], ["Ge", 0.8657, 0.6269, 0.415], ["Si", 0.1152, 0.3802, 0.401], ["Si", 0.1299, 0.8754, 0.4028], ["Si", 0.6227, 0.3833, 0.4157], ["Si", 0.6345, 0.8673, 0.4048], ["Si", 0.2545, 0.0008, 0.3617], ["Si", 0.2521, 0.5007, 0.3623], ["Si", 0.7488, 0.9948, 0.3613], ["Si", 0.7475, 0.4981, 0.3668], ["Ge", 0.9932, 0.2473, 0.3611], ["Ge", 0.995, 0.7467, 0.364], ["Ge", 0.5051, 0.2594, 0.365], ["Ge", 0.4998, 0.7491, 0.3626], ["Ge", 0.1264, 0.1236, 0.3164], ["Ge", 0.3736, 0.3764, 0.3164], ["Ge", 0.1264, 0.6236, 0.3164], ["Ge", 0.3736, 0.8764, 0.3164], ["Ge", 0.6264, 0.1236, 0.3164], ["Ge", 0.8736, 0.3764, 0.3164], ["Ge", 0.6264, 0.6236, 0.3164], ["Ge", 0.8736, 0.8764, 0.3164], ["Ge", 0.0014, 0.9986, 0.2702], ["Ge", 0.2486, 0.2514, 0.2702], ["Ge", 0.0014, 0.4986, 0.2702], ["Ge", 0.2486, 0.7514, 0.2702], ["Ge", 0.5014, 0.9986, 0.2702], ["Ge", 0.7486, 0.2514, 0.2702], ["Ge", 0.5014, 0.4986, 0.2702], ["Ge", 0.7486, 0.7514, 0.2702], ["Ge", 0.3736, 0.1236, 0.225], ["Ge", 0.3736, 0.6236, 0.225], ["Ge", 0.8736, 0.1236, 0.225], ["Ge", 0.8736, 0.6236, 0.225], ["Si", 0.1264, 0.3764, 0.225], ["Si", 0.1264, 0.8764, 0.225], ["Si", 0.6264, 0.3764, 0.225], ["Si", 0.6264, 0.8764, 0.225], ["Si", 0.2486, 0.9986, 0.1808], ["Si", 0.2486, 0.4986, 0.1808], ["Si", 0.7486, 0.9986, 0.1808], ["Si", 0.7486, 0.4986, 0.1808], ["Ge", 0.0014, 0.2514, 0.1808], ["Ge", 0.0014, 0.7514, 0.1808], ["Ge", 0.5014, 0.2514, 0.1808], ["Ge", 0.5014, 0.7514, 0.1808], ["Ge", 0.1264, 0.1236, 0.1356], ["Ge", 0.3736, 0.3764, 0.1356], ["Ge", 0.1264, 0.6236, 0.1356], ["Ge", 0.3736, 0.8764, 0.1356], ["Ge", 0.6264, 0.1236, 0.1356], ["Ge", 0.8736, 0.3764, 0.1356], ["Ge", 0.6264, 0.6236, 0.1356], ["Ge", 0.8736, 0.8764, 0.1356], ["Ge", 0.9985, 0.9996, 0.0898], ["Ge", 0.2506, 0.2525, 0.0894], ["Ge", 0.0018, 0.4991, 0.0873], ["Ge", 0.247, 0.7527, 0.0879], ["Ge", 0.5, 0.0017, 0.0877], ["Ge", 0.7469, 0.2526, 0.0871], ["Ge", 0.4996, 0.5016, 0.0895], ["Ge", 0.7521, 0.748, 0.0893], ["Ge", 0.3699, 0.1255, 0.0423], ["Ge", 0.3672, 0.6199, 0.0429], ["Ge", 0.8701, 0.1188, 0.0433], ["Ge", 0.8714, 0.6206, 0.0416], ["Si", 0.1368, 0.3823, 0.0436], ["Si", 0.123, 0.8797, 0.0443], ["Si", 0.6248, 0.3859, 0.0434], ["Si", 0.6329, 0.8792, 0.0458], ["Si", 0.2239, 0.0189, 0.0001], ["Si", 0.2662, 0.487, 0.993], ["Si", 0.7701, 0.9731, 0.9981], ["Si", 0.7237, 0.5247, 0.9966], ["Ge", 0.0241, 0.2321, 0.0057], ["Ge", 0.9829, 0.768, 0.9985], ["Ge", 0.4765, 0.2815, 0.0002], ["Ge", 0.5177, 0.7379, 0.0047], ["O", 0.5924, 0.1849, 0.8497], ["Hf", 0.5304, 0.2812, 0.7518], ["O", 0.8513, 0.1585, 0.6774], ["O", 0.2205, 0.4271, 0.5715], ["O", 0.8363, 0.5036, 0.6857], ["O", 0.5676, 0.4441, 0.7184], ["Hf", 0.4628, 0.6131, 0.6137], ["Zr", 0.8972, 0.0185, 0.6199], ["O", 0.2978, 0.6818, 0.7161], ["O", 0.7764, 0.7096, 0.8628], ["O", 0.0362, 0.7534, 0.7527], ["O", 0.274, 0.6347, 0.5917], ["O", 0.9843, 0.9205, 0.4958], ["O", 0.0671, 0.6199, 0.6342], ["Hf", 0.2845, 0.9747, 0.8947], ["O", 0.9673, 0.2961, 0.9591], ["Hf", 0.2672, 0.2518, 0.5454], ["O", 0.9257, 0.9758, 0.8865], ["O", 0.7543, 0.7491, 0.7078], ["O", 0.8095, 0.5719, 0.7703], ["O", 0.8397, 0.2729, 0.5001], ["Hf", 0.5872, 0.0083, 0.7198], ["Zr", 0.208, 0.5722, 0.5299], ["O", 0.8941, 0.8697, 0.7981], ["O", 0.7762, 0.2309, 0.8935], ["O", 0.063, 0.085, 0.6458], ["O", 0.597, 0.7094, 0.5828], ["O", 0.3575, 0.5067, 0.6569], ["O", 0.3974, 0.2605, 0.6038], ["O", 0.6482, 0.1135, 0.475], ["O", 0.279, 0.078, 0.5306], ["O", 0.3661, 0.3868, 0.981], ["O", 0.0067, 0.2816, 0.7212], ["O", 0.283, 0.9542, 0.9594], ["Hf", 0.5115, 0.0348, 0.8283], ["O", 0.4605, 0.035, 0.8935], ["Hf", 0.3571, 0.2167, 0.6638], ["O", 0.5955, 0.368, 0.7995], ["O", 0.8148, 0.3208, 0.7623], ["O", 0.2315, 0.9351, 0.7528], ["Zr", 0.3511, 0.927, 0.5334], ["O", 0.0212, 0.706, 0.8446], ["Hf", 0.141, 0.7781, 0.6061], ["O", 0.8688, 0.8751, 0.9857], ["O", 0.3812, 0.5489, 0.5106], ["O", 0.3692, 0.3349, 0.7182], ["O", 0.7804, 0.9342, 0.578], ["O", 0.1755, 0.1023, 0.8848], ["Hf", 0.1868, 0.3367, 0.7344], ["O", 0.1909, 0.3133, 0.6625], ["O", 0.4279, 0.757, 0.6462], ["O", 0.0703, 0.7048, 0.5494], ["O", 0.5002, 0.9586, 0.5765], ["O", 0.659, 0.1558, 0.7591], ["Zr", 0.7027, 0.7839, 0.6415], ["O", 0.8019, 0.4301, 0.8504], ["O", 0.6254, 0.6282, 0.9877], ["Hf", 0.7334, 0.2782, 0.8249], ["Hf", 0.1879, 0.4834, 0.6305], ["Hf", 0.4044, 0.5266, 0.7192], ["O", 0.6045, 0.6538, 0.4883], ["O", 0.1758, 0.2746, 0.7978], ["Hf", 0.9979, 0.2456, 0.6532], ["O", 0.2482, 0.7358, 0.7948], ["O", 0.8213, 0.6706, 0.515], ["Zr", 0.6931, 0.5801, 0.551], ["Zr", 0.6697, 0.597, 0.7245], ["O", 0.0168, 0.2892, 0.8723], ["Hf", 0.9103, 0.8187, 0.5398], ["Hf", 0.1564, 0.9959, 0.6939], ["Zr", 0.5497, 0.3108, 0.5626], ["O", 0.2856, 0.8775, 0.5915], ["O", 0.8266, 0.6928, 0.6032], ["Hf", 0.0038, 0.1122, 0.8595], ["O", 0.1102, 0.1279, 0.4647], ["Zr", 0.1602, 0.6267, 0.7506], ["O", 0.6099, 0.9365, 0.6577], ["Hf", 0.9188, 0.4457, 0.7398], ["Zr", 0.2491, 0.0971, 0.7882], ["Zr", 0.1044, 0.8387, 0.8131], ["Zr", 0.6237, 0.1271, 0.9121], ["Hf", 0.3826, 0.8155, 0.7549], ["O", 0.2363, 0.332, 0.4888], ["O", 0.0084, 0.8987, 0.5893], ["O", 0.427, 0.92, 0.7053], ["O", 0.4379, 0.2722, 0.5203], ["O", 0.0294, 0.4948, 0.7922], ["O", 0.2752, 0.4845, 0.7638], ["O", 0.6528, 0.1657, 0.5636], ["O", 0.1454, 0.6163, 0.4659], ["O", 0.613, 0.4432, 0.5153], ["O", 0.7048, 0.0238, 0.9562], ["O", 0.1274, 0.1203, 0.9868], ["Hf", 0.9016, 0.5455, 0.6272], ["O", 0.2196, 0.5242, 0.8657], ["O", 0.8964, 0.2, 0.5986], ["O", 0.8223, 0.4624, 0.5762], ["O", 0.2798, 0.7881, 0.4988], ["O", 0.7628, 0.9819, 0.7356], ["O", 0.0282, 0.7244, 0.9473], ["O", 0.5098, 0.159, 0.6936], ["O", 0.0908, 0.2362, 0.5537], ["O", 0.5301, 0.9193, 0.776], ["O", 0.8739, 0.1476, 0.812], ["O", 0.9954, 0.0126, 0.7279], ["Zr", 0.8799, 0.3735, 0.9121], ["O", 0.0931, 0.4912, 0.7098], ["O", 0.1385, 0.8425, 0.6668], ["Hf", 0.1152, 0.4095, 0.841], ["O", 0.4231, 0.1587, 0.786], ["Zr", 0.8744, 0.5914, 0.8348], ["O", 0.0135, 0.4021, 0.6183], ["O", 0.7459, 0.875, 0.5011], ["O", 0.3014, 0.0528, 0.6528], ["O", 0.5436, 0.2332, 0.9522], ["O", 0.6619, 0.9663, 0.8568], ["Hf", 0.8109, 0.8803, 0.8536], ["Hf", 0.4256, 0.9234, 0.6366], ["Hf", 0.8546, 0.1425, 0.7428], ["O", 0.2089, 0.5605, 0.9545], ["O", 0.777, 0.4691, 0.9533], ["O", 0.2264, 0.1561, 0.7252], ["O", 0.6149, 0.6292, 0.6619], ["O", 0.9915, 0.5142, 0.8849], ["O", 0.5649, 0.4752, 0.5938], ["O", 0.0924, 0.0216, 0.8136], ["O", 0.3368, 0.9717, 0.8275], ["Hf", 0.9423, 0.3217, 0.5497], ["O", 0.0316, 0.465, 0.512], ["O", 0.5095, 0.6631, 0.7474], ["Zr", 0.128, 0.6513, 0.901], ["Zr", 0.644, 0.0053, 0.5388], ["Zr", 0.8928, 0.8588, 0.7293], ["O", 0.8585, 0.8899, 0.6615], ["O", 0.501, 0.9515, 0.4949], ["O", 0.1945, 0.8217, 0.8782]]}, "structure_after_r2scan": {"lattice_angstrom": [[11.229, 0.0, 0.0], [0.0, 11.229, 0.0], [0.0, 0.0, 31.049]], "sites_fractional": [["Ge", 0.0211, 0.003, 0.4488], ["Ge", 0.2114, 0.2362, 0.4436], ["Ge", 0.0239, 0.5059, 0.4542], ["Ge", 0.2441, 0.7342, 0.444], ["Ge", 0.5353, 0.0193, 0.4436], ["Ge", 0.7494, 0.2283, 0.4542], ["Ge", 0.5145, 0.5139, 0.4703], ["Ge", 0.7282, 0.7447, 0.4632], ["Ge", 0.3734, 0.1279, 0.4083], ["Ge", 0.3903, 0.611, 0.408], ["Ge", 0.8725, 0.1114, 0.4061], ["Ge", 0.8681, 0.6262, 0.4149], ["Si", 0.1175, 0.3781, 0.4], ["Si", 0.1313, 0.8749, 0.403], ["Si", 0.6252, 0.378, 0.4156], ["Si", 0.6335, 0.8668, 0.4041], ["Si", 0.2547, 0.0001, 0.3613], ["Si", 0.2525, 0.5013, 0.3613], ["Si", 0.7485, 0.9942, 0.3604], ["Si", 0.748, 0.4977, 0.3662], ["Ge", 0.9932, 0.2458, 0.3605], ["Ge", 0.9964, 0.7471, 0.3636], ["Ge", 0.5043, 0.2571, 0.3645], ["Ge", 0.4992, 0.7493, 0.3612], ["Ge", 0.1264, 0.1236, 0.3164], ["Ge", 0.3736, 0.3764, 0.3164], ["Ge", 0.1264, 0.6236, 0.3164], ["Ge", 0.3736, 0.8764, 0.3164], ["Ge", 0.6264, 0.1236, 0.3164], ["Ge", 0.8736, 0.3764, 0.3164], ["Ge", 0.6264, 0.6236, 0.3164], ["Ge", 0.8736, 0.8764, 0.3164], ["Ge", 0.0014, 0.9986, 0.2702], ["Ge", 0.2486, 0.2514, 0.2702], ["Ge", 0.0014, 0.4986, 0.2702], ["Ge", 0.2486, 0.7514, 0.2702], ["Ge", 0.5014, 0.9986, 0.2702], ["Ge", 0.7486, 0.2514, 0.2702], ["Ge", 0.5014, 0.4986, 0.2702], ["Ge", 0.7486, 0.7514, 0.2702], ["Ge", 0.3736, 0.1236, 0.225], ["Ge", 0.3736, 0.6236, 0.225], ["Ge", 0.8736, 0.1236, 0.225], ["Ge", 0.8736, 0.6236, 0.225], ["Si", 0.1264, 0.3764, 0.225], ["Si", 0.1264, 0.8764, 0.225], ["Si", 0.6264, 0.3764, 0.225], ["Si", 0.6264, 0.8764, 0.225], ["Si", 0.2486, 0.9986, 0.1808], ["Si", 0.2486, 0.4986, 0.1808], ["Si", 0.7486, 0.9986, 0.1808], ["Si", 0.7486, 0.4986, 0.1808], ["Ge", 0.0014, 0.2514, 0.1808], ["Ge", 0.0014, 0.7514, 0.1808], ["Ge", 0.5014, 0.2514, 0.1808], ["Ge", 0.5014, 0.7514, 0.1808], ["Ge", 0.1264, 0.1236, 0.1356], ["Ge", 0.3736, 0.3764, 0.1356], ["Ge", 0.1264, 0.6236, 0.1356], ["Ge", 0.3736, 0.8764, 0.1356], ["Ge", 0.6264, 0.1236, 0.1356], ["Ge", 0.8736, 0.3764, 0.1356], ["Ge", 0.6264, 0.6236, 0.1356], ["Ge", 0.8736, 0.8764, 0.1356], ["Ge", 0.9971, 0.0006, 0.0895], ["Ge", 0.2504, 0.2525, 0.0893], ["Ge", 0.0016, 0.4989, 0.0877], ["Ge", 0.2456, 0.7537, 0.0884], ["Ge", 0.499, 0.0025, 0.0883], ["Ge", 0.747, 0.2519, 0.0875], ["Ge", 0.5015, 0.5, 0.0892], ["Ge", 0.7538, 0.7457, 0.0893], ["Ge", 0.3703, 0.1257, 0.0417], ["Ge", 0.3597, 0.616, 0.0428], ["Ge", 0.8694, 0.121, 0.042], ["Ge", 0.8732, 0.6199, 0.0403], ["Si", 0.133, 0.3799, 0.0432], ["Si", 0.1214, 0.8798, 0.0441], ["Si", 0.6252, 0.3827, 0.0422], ["Si", 0.6364, 0.8846, 0.0458], ["Si", 0.2209, 0.0215, 0.0012], ["Si", 0.2633, 0.4787, 0.993], ["Si", 0.773, 0.9744, 0.9968], ["Si", 0.7253, 0.5215, 0.9964], ["Ge", 0.0221, 0.2337, 0.0036], ["Ge", 0.9834, 0.7695, 0.9981], ["Ge", 0.4773, 0.279, 0.9992], ["Ge", 0.5314, 0.721, 0.0164], ["O", 0.602, 0.1664, 0.8452], ["Hf", 0.5267, 0.2749, 0.75], ["O", 0.8507, 0.1554, 0.6744], ["O", 0.2272, 0.4218, 0.5688], ["O", 0.8351, 0.4957, 0.6825], ["O", 0.5662, 0.4381, 0.717], ["Hf", 0.4715, 0.609, 0.6121], ["Zr", 0.896, 0.0165, 0.6182], ["O", 0.296, 0.6772, 0.7131], ["O", 0.7849, 0.6965, 0.8694], ["O", 0.0445, 0.7629, 0.7561], ["O", 0.2735, 0.6306, 0.5884], ["O", 0.9857, 0.9188, 0.4952], ["O", 0.0681, 0.6151, 0.6316], ["Hf", 0.2849, 0.9758, 0.8963], ["O", 0.9671, 0.2971, 0.9562], ["Hf", 0.2699, 0.2443, 0.5435], ["O", 0.9192, 0.9718, 0.8808], ["O", 0.7618, 0.7393, 0.7028], ["O", 0.808, 0.5687, 0.7668], ["O", 0.8393, 0.2659, 0.4992], ["Hf", 0.5867, 0.0043, 0.7168], ["Zr", 0.2189, 0.5663, 0.5266], ["O", 0.8401, 0.8239, 0.795], ["O", 0.7686, 0.2374, 0.8919], ["O", 0.0616, 0.081, 0.6457], ["O", 0.5982, 0.7031, 0.5783], ["O", 0.3592, 0.5019, 0.6547], ["O", 0.3967, 0.2513, 0.6018], ["O", 0.647, 0.1089, 0.4735], ["O", 0.2801, 0.0725, 0.5253], ["O", 0.3653, 0.3825, 0.9802], ["O", 0.0048, 0.2796, 0.7186], ["O", 0.281, 0.9576, 0.9601], ["Hf", 0.5073, 0.0231, 0.828], ["O", 0.4551, 0.0389, 0.8926], ["Hf", 0.3532, 0.2109, 0.6618], ["O", 0.5912, 0.3582, 0.7987], ["O", 0.8151, 0.3173, 0.7609], ["O", 0.2383, 0.9305, 0.7515], ["Zr", 0.3498, 0.9209, 0.5312], ["O", 0.0309, 0.7105, 0.8428], ["Hf", 0.1396, 0.7745, 0.6038], ["O", 0.8702, 0.876, 0.9833], ["O", 0.3865, 0.5394, 0.5062], ["O", 0.3662, 0.3298, 0.7166], ["O", 0.7744, 0.9235, 0.5794], ["O", 0.1728, 0.0959, 0.8807], ["Hf", 0.1837, 0.3334, 0.7329], ["O", 0.1901, 0.3109, 0.6608], ["O", 0.4199, 0.7529, 0.6421], ["O", 0.0686, 0.7036, 0.5473], ["O", 0.4975, 0.9517, 0.5744], ["O", 0.6595, 0.1561, 0.7525], ["Zr", 0.7125, 0.7873, 0.638], ["O", 0.8065, 0.4326, 0.8463], ["O", 0.626, 0.6269, 0.9864], ["Hf", 0.7348, 0.279, 0.8226], ["Hf", 0.1911, 0.4805, 0.6268], ["Hf", 0.4023, 0.5217, 0.717], ["O", 0.6094, 0.6462, 0.4841], ["O", 0.1731, 0.2716, 0.7964], ["Hf", 0.9985, 0.2427, 0.6506], ["O", 0.2653, 0.7245, 0.7929], ["O", 0.8234, 0.6655, 0.5128], ["Zr", 0.6946, 0.5735, 0.5467], ["Zr", 0.6707, 0.5909, 0.7197], ["O", 0.0103, 0.2844, 0.8689], ["Hf", 0.9137, 0.8114, 0.5381], ["Hf", 0.1513, 0.9885, 0.6938], ["Zr", 0.5532, 0.3036, 0.5594], ["O", 0.2808, 0.8777, 0.5892], ["O", 0.8308, 0.688, 0.6009], ["Hf", 0.0004, 0.1058, 0.8549], ["O", 0.1034, 0.1322, 0.4631], ["Zr", 0.1573, 0.6266, 0.7481], ["O", 0.609, 0.9315, 0.6552], ["Hf", 0.9169, 0.4432, 0.7379], ["Zr", 0.2466, 0.094, 0.787], ["Zr", 0.1414, 0.8343, 0.8165], ["Zr", 0.6235, 0.126, 0.9104], ["Hf", 0.3899, 0.8069, 0.751], ["O", 0.2381, 0.3283, 0.488], ["O", 0.0063, 0.8952, 0.5882], ["O", 0.4301, 0.9125, 0.7023], ["O", 0.4408, 0.2631, 0.5179], ["O", 0.0288, 0.4942, 0.7905], ["O", 0.2719, 0.4824, 0.7608], ["O", 0.6533, 0.1559, 0.5619], ["O", 0.1486, 0.611, 0.4639], ["O", 0.6156, 0.4359, 0.5123], ["O", 0.7059, 0.0247, 0.9549], ["O", 0.1258, 0.1215, 0.9853], ["Hf", 0.9029, 0.54, 0.6245], ["O", 0.2183, 0.5183, 0.8651], ["O", 0.8981, 0.1965, 0.5964], ["O", 0.825, 0.4575, 0.5733], ["O", 0.2817, 0.7775, 0.4979], ["O", 0.7607, 0.9773, 0.7332], ["O", 0.0306, 0.7231, 0.9471], ["O", 0.5037, 0.153, 0.6916], ["O", 0.0944, 0.2312, 0.5537], ["O", 0.5289, 0.9158, 0.7742], ["O", 0.8705, 0.141, 0.8089], ["O", 0.9905, 0.0061, 0.7277], ["Zr", 0.8779, 0.376, 0.9097], ["O", 0.0888, 0.4915, 0.7089], ["O", 0.1363, 0.8371, 0.6653], ["Hf", 0.1118, 0.4069, 0.8397], ["O", 0.4213, 0.1505, 0.7856], ["Zr", 0.8785, 0.5985, 0.8312], ["O", 0.0167, 0.3988, 0.615], ["O", 0.7482, 0.8704, 0.4996], ["O", 0.2975, 0.0466, 0.6527], ["O", 0.5416, 0.2312, 0.9502], ["O", 0.6479, 0.9452, 0.8593], ["Hf", 0.7999, 0.8655, 0.8541], ["Hf", 0.4224, 0.9187, 0.6341], ["Hf", 0.852, 0.1383, 0.7394], ["O", 0.2073, 0.5527, 0.9543], ["O", 0.7765, 0.4693, 0.9522], ["O", 0.2207, 0.1519, 0.7245], ["O", 0.6121, 0.629, 0.6584], ["O", 0.9922, 0.5145, 0.8822], ["O", 0.5662, 0.4682, 0.5909], ["O", 0.0885, 0.0104, 0.8098], ["O", 0.3274, 0.9612, 0.8276], ["Hf", 0.9462, 0.3179, 0.5472], ["O", 0.0321, 0.4588, 0.5095], ["O", 0.5114, 0.6591, 0.7435], ["Zr", 0.1278, 0.6444, 0.9014], ["Zr", 0.6429, 0.9956, 0.5373], ["Zr", 0.8879, 0.8499, 0.7314], ["O", 0.859, 0.8899, 0.6608], ["O", 0.5009, 0.9449, 0.4932], ["O", 0.2072, 0.8137, 0.8808]]}, "definitions": "The barrier for holes is the channel's valence edge less the insulator's, and that for electrons is the insulator's conduction edge less the channel's. By our own rule, the glass's valence edge passes over one filled level for every 20 anions, which in oxides usually puts it 0.2 to 0.7 eV under the highest, and with nitrogen can put it further. Its conduction edge passes over up to as many empty levels that are spread over fewer than ten atoms.", "run_times": ["r²SCAN and HSE06 on the channel's crystal in our DFT code (8 atoms): 227 s on 16 vCPUs (AMD EPYC).", "melt, quench and vibrations of the glass with PET-MAD, 6 runs (99 atoms): 1,323 to 3,395 s each on 4 vCPUs (AMD EPYC, Intel Xeon).", "r²SCAN relaxation of the glass in our DFT code, 6 runs (99 atoms): 97 to 280 s each on 16 vCPUs (AMD EPYC, Intel Xeon).", "levels of the glass in our DFT code, once with HSE06 and twice with dielectric-dependent PBE0, 6 runs (99 atoms): 339 to 911 s each on 16 vCPUs (AMD EPYC, Intel Xeon).", "melt and quench of the insulator on the channel with PET-MAD, 10 runs (224 atoms): 622 to 1,335 s each on 16 vCPUs (AMD EPYC, Intel Xeon).", "r²SCAN relaxation of the stack in our DFT code, 10 runs (224 atoms): 238 to 698 s each on 16 vCPUs (AMD EPYC, Intel Xeon)."]}